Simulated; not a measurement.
{"formula": "SrTeSe2", "space_group": "Pmn2_1", "property": "Bader charges", "method": {"name": "r²SCAN+rVV10, with Bader's analysis of the density", "program": "our DFT code", "known_error": "In our tests on over 100 crystals, our DFT code's and VASP's mean charges of an element differed by 0.01 e in the median, and by about 0.3 e at most, in perchlorates, where our DFT code's match a calculation with all the electrons."}, "notes": ["A Bader charge is not an oxidation state: in a salt it's usually smaller, and in an alloy it also counts how the atoms share the space.", "Our own script averages the atoms' charges, and gives any maximum of the density on a bond between two like atoms of a non-metal or metalloid to those atoms.", "The values leave out spin–orbit coupling.", "The remaining notes are on the crystal's structure and ground state.", "Without spin–orbit coupling, a narrow gap in r²SCAN+rVV10 of a compound of Sb, Te, Hg or Tl can be too wide as well as too narrow."], "values": {"mean_charges_e": {"Sr": 1.51, "Te": 0.27, "Se": -0.89}, "mean_basin_volumes_Å3": {"Sr": 20.2, "Te": 33.9, "Se": 35.8}}, "structure": {"cell": {"a": 7.893, "b": 4.602, "c": 6.924}, "sites": [["Sr", "2a", 0, 0.2269, 0], ["Te", "2a", 0, 0.5835, 0.4159], ["Se", "4b", 0.2365, 0.7428, 0.1664]], "relaxed_in": "r²SCAN+rVV10", "starting_structure": "a calculated one from the Alexandria database"}, "ground_state": {"method": "r²SCAN+rVV10", "program": "our DFT code", "energy_above_hull_meV_per_atom": 71, "magnetic_order": "none"}, "run_times": {"this_property": ["Our DFT code, r²SCAN+rVV10 single point with Bader charges (8 atoms, 144 k-points): 32 s on 4 vCPUs (AMD EPYC)."]}}